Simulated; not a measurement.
{"formula": "C6H9N3O5", "space_group": "P-1", "property": "Bader charges", "method": {"name": "r²SCAN+rVV10, with Bader's analysis of the density", "program": "our DFT code", "known_error": "In our tests on over 100 crystals, our DFT code's and VASP's mean charges of an element differed by 0.01 e in the median, and by about 0.3 e at most, in perchlorates, where our DFT code's match a calculation with all the electrons."}, "notes": ["Sites are numbered by element in the order of the structure's list, and are given only where an element's atoms differ by 0.05 e or more.", "A Bader charge is not an oxidation state: in a salt it's usually smaller, and in an alloy it also counts how the atoms share the space.", "Our own script averages the atoms' charges, and gives any maximum of the density on a bond between two like atoms of a non-metal or metalloid to those atoms.", "The remaining notes are on the crystal's structure and ground state.", "In a crystal of molecules, the gap in r²SCAN+rVV10 was typically 35 to 45% narrower than by G₀W₀ in our tests."], "structure": {"cell": {"a": 6.065, "b": 6.289, "c": 11.03, "alpha": 74.81, "beta": 84.09, "gamma": 86.87}, "sites": [["C", "2i", 0.1689, 0.278, 0.3532], ["C", "2i", 0.1829, 0.5061, 0.3332], ["C", "2i", 0.1889, 0.1994, 0.2478], ["C", "2i", 0.229, 0.5618, 0.1194], ["C", "2i", 0.2851, 0.2877, 0.8299], ["C", "2i", 0.321, 0.1847, 0.7163], ["H", "2i", 0.1459, 0.1688, 0.4467], ["H", "2i", 0.1723, 0.5777, 0.4134], ["H", "2i", 0.1837, 0.0267, 0.2485], ["H", "2i", 0.2384, 0.2769, 0.0529], ["H", "2i", 0.2633, 0.8576, 0.9884], ["H", "2i", 0.2664, 0.6249, 0.9275], ["H", "2i", 0.31, 0.6436, 0.6239], ["H", "2i", 0.3398, 0.9098, 0.6675], ["H", "2i", 0.4609, 0.7729, 0.5092], ["O", "2i", 0.2673, 0.1588, 0.9382], ["O", "2i", 0.2779, 0.4933, 0.8017], ["O", "2i", 0.3239, 0.9702, 0.7466], ["O", "2i", 0.3295, 0.7901, 0.5655], ["O", "2i", 0.3446, 0.3021, 0.6082], ["N", "2i", 0.2105, 0.6468, 0.2205], ["N", "2i", 0.22, 0.3402, 0.1335], ["N", "2i", 0.2574, 0.6904, 0.004]], "relaxed_in": "r²SCAN+rVV10", "starting_structure": "a measured one from the Crystallography Open Database"}, "values": {"mean_charges_e": {"C": 1.06, "H": 0.43, "O": -1.25, "N": -1.33}, "charges_of_unlike_sites_e": {"C1": 0.05, "C2": 0.61, "C3": 0.49, "C4": 1.71, "C5": 1.8, "C6": 1.69, "H1": 0.11, "H2": 0.1, "H3": 0.15, "H4": 0.56, "H5": 0.53, "H6": 0.52, "H7": 0.63, "H8": 0.66, "H9": 0.63, "N1": -1.27, "N2": -1.37, "N3": -1.35}, "mean_basin_volumes_Å3": {"C": 7.2, "H": 3.3, "O": 16.5, "N": 14.9}}, "ground_state": {"method": "r²SCAN+rVV10", "program": "our DFT code", "energy_above_hull_meV_per_atom": 147, "magnetic_order": "none"}, "notes_on_the_results": {"notes": ["The remaining notes are on the crystal's structure and ground state.", "Its volume ends 5% smaller than in the measured structure from which it began. The calculation leaves out thermal and zero-point expansion."]}, "run_times": {"this_property": ["Our DFT code, r²SCAN+rVV10 single point with Bader charges (46 atoms, 108 k-points): 34 s on 16 vCPUs (AMD EPYC)."]}}